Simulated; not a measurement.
{"formula": "Y2MgPd3", "space_group": "P-3m1", "property": "plasma frequency and Fermi velocity", "method": {"name": "r²SCAN", "program": "The DFT code and BoltzTraP2 26.3.1", "known_error": "In our tests on 28 metals, its plasma frequencies missed the measured ones by 13% in the median and were mostly too high, most of all in the magnets Fe and FeSn, at 1.7 and 2.6 times the measured."}, "notes": ["BoltzTraP2 interpolated the bands from 619 irreducible k-points. The sums over the Fermi surface are at 300 K, without spin–orbit coupling. The plasma frequency is Drude's, unscreened. All electrons are taken to have one mean free path λ, which isn't calculated. Correlations that make electrons heavier are left out."], "values": {"plasma_frequency_eV": 4.57, "rms_fermi_velocity_1e5_m_per_s": 5.75, "resistivity_times_mean_free_path_1e-16_ohm_m2": 14.4, "lowest_plasma_frequency_eV": 4.55, "highest_plasma_frequency_eV": 4.57, "resistivity_times_mean_free_path_along_best_axis_1e-16_ohm_m2": 14.1, "resistivity_times_mean_free_path_along_worst_axis_1e-16_ohm_m2": 15.1}, "structure": {"cell": {"a": 4.837, "c": 11.731}, "sites": [["Y", "1a", 0, 0, 0], ["Y", "1b", 0, 0, 0.5], ["Y", "2d", "1/3", "2/3", 0.1805], ["Mg", "2d", "1/3", "2/3", 0.6647], ["Pd", "2c", 0, 0, 0.2529], ["Pd", "2d", "1/3", "2/3", 0.4257], ["Pd", "2d", "1/3", "2/3", 0.9148]], "relaxed_in": "r²SCAN", "starting_structure": "a calculated one from the Alexandria database"}, "ground_state": {"method": "r²SCAN", "program": "dft", "energy_above_hull_meV_per_atom": 31, "magnetic_order": "none"}, "notes_on_the_results": {"notes": ["The plasma frequency is 4.57 eV in the ab plane and 4.55 along c, with a root mean square of 4.57. On their own k-mesh, these sums have 0.48 states per eV and atom at the Fermi level.", "The resistivity times λ is 14.1 × 10⁻¹⁶ Ω m² in the ab plane and 15.1 along c, with a harmonic mean of 14.4."]}, "run_times": {"this_property": ["r²SCAN single point with band energies, 7 runs (12 atoms, 243 k-points): from 10 s (bands at 50 k-points) to 28 s (bands at 619 k-points) on 16 vCPUs (AMD EPYC), summing to 2.1 min.", "BoltzTraP2, band interpolation and Boltzmann transport, 4 runs (12 atoms): from 4 s (6 bands, 50 irreducible k-points) to 8 s (7 bands, 619 irreducible k-points) on 4 vCPUs (AMD EPYC), summing to 24 s.", "Together these used 35 vCPU-minutes."]}}